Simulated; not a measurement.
{"material": "amorphous SiO₂/largely crystalline HfO₂ with an oxide layer of 75% V and 25% Y", "family": "dipole layers between amorphous silica and largely crystalline hafnia", "design": {"dopant": "V", "codopant": "Y", "share": 25}, "added_cations_1e14_per_cm2": {"V": 5.44, "Y": 1.81}, "method": "Learned potentials made this structure. NEP89 quenched the two films, and PET-MAD relaxed them, and then, with every mass set to 25 u, melted the middle of the stack at 5000 K, held it at 3200 K for 4.5 ps, cooled it to 1400 K in 9 ps and then to 100 K, and relaxed it. r²SCAN at 500 eV (PAW, Γ point, dipole correction) then relaxed it for up to 12 steps, towards 0.12 eV/Å. Atoms tagged 0 stayed where the potentials put them, and those tagged 2 moved as one body. The undoped stacks' and crystalline oxides' values were calculated beforehand in the DFT code, with the same PAW files. A threshold shift is the vacuum step of a blank, which is the same stack with a layer of HfO₂, less this stack's.", "check_against_measurements": "This method missed its check: for six elements, differences between mean shifts were 0.32 V off, where 0.25 was allowed and predicting no change gives 0.44. That supports a large change's direction, and not its size. The other quantities are unchecked. No measured shift was compared for V. Measured with Y alone, in other stacks: −0.14 V for 0.1 nm of its oxide, and −0.22 V for 0.7 nm (Zheng et al., IEEE Transactions on Electron Devices, 2022).", "limits": "There is no silicon channel, gate metal or fixed charge, and the layer was put at the interface by hand. The potentials have no explicit long-range electrostatics. PET-MAD's energies favour large dipoles more than r²SCAN's do, so it probably exaggerates differences between layers. The slab's free faces can set its gap. The melt's height is fixed by an assumed volume for each oxide, which the added thickness mostly repeats.", "note": "This is one small glass. Its step scatters from glass to glass by 0.6 to 1.2 V, depending on the layer, so only the mean of many is a prediction. A state's shares are as the DFT code divides it among the atoms, and another division would give other shares.", "zero_of_the_shifts": "The blank only adds HfO₂ to HfO₂, which should shift nothing, yet its vacuum step lies 0.26 ± 0.05 V from that of the stack with no layer, for an unknown cause. So the zero of these shifts is unsure by about that much, and those from the blank were mostly more negative than the measured ones.", "threshold_shift_of_all_cells_V": {"mean": -0.318, "standard_error": 0.074, "cells": 126, "mean_from_the_stack_with_no_layer": -0.05}, "r2SCAN": {"vacuum_step_hafnia_less_silica_eV": -1.057, "slab_gap_eV": 2.564, "highest_filled_state_shares": {"O": 0.96, "Si": 0.0, "Hf": 0.04, "V": 0.0, "Y": 0.0}, "lowest_empty_state_shares": {"O": 0.25, "Si": 0.01, "Hf": 0.02, "V": 0.71, "Y": 0.0}, "threshold_shift_V": -0.114, "largest_force_left_eV_per_angstrom": 0.919, "dopants": {"V": {"effective_coordination_number": 3.88, "oxygen_bond_angstrom": 1.719, "share_of_its_oxygens_on_Si": 0.12, "share_of_its_oxygens_on_Hf": 0.62}, "Y": {"effective_coordination_number": 5.1, "oxygen_bond_angstrom": 2.276, "share_of_its_oxygens_on_Si": 0.09, "share_of_its_oxygens_on_Hf": 0.55}}, "Si_O_Si_bridges": 46, "oxygens_on_one_Si": 4, "O_O_bonds": 0}, "structure_from_the_learned_potentials": {"cell_angstrom": [10.5, 10.5, 30.0], "elements": "O O O O O Si Si O O O O O O O Si O O Si O O O Si Si Si Si O O Si O O O Si O Si O O O O O O O Si O O O Si O Si O O Si Si O O Si O Si O O Si Si O O O Si O Si O O Si O Si Hf Hf Hf Hf Hf O O O O Hf O O Hf O Hf Hf Hf O O O O Hf O Hf O O O O O O O O O O O O O O O Hf Hf O Hf O Hf O O O Hf O Hf O O O O Hf O Hf O Hf Hf Hf O O O O O O O O O Hf V V O O O O O O O O O O O V O O V V V O O Y O O O Y", "tags": "11101111001111100001111010001011000001101101100001000001001011000110000121212121212221212211122211122221221121121221221211112211111121221221221111111111111111111111111111", "positions_angstrom": [[4.323, 1.135, 11.932], [2.348, 7.58, 10.667], [2.321, 4.595, 10.085], [6.349, 4.383, 5.881], [6.881, 8.98, 9.424], [3.335, 7.08, 11.89], [2.222, 4.434, 11.688], [4.681, 6.705, 11.085], [3.03, 7.819, 6.233], [0.044, 4.913, 8.611], [0.041, 0.382, 9.904], [8.66, 3.977, 12.678], [7.659, 10.083, 11.898], [6.533, 5.174, 11.903], [3.085, 0.952, 10.891], [4.617, 9.996, 6.402], [5.6, 1.878, 5.887], [1.66, 4.864, 8.668], [2.139, 3.711, 7.635], [2.489, 5.822, 12.467], [7.269, 7.585, 11.584], [7.083, 4.172, 13.023], [2.476, 8.756, 9.558], [7.954, 4.515, 6.145], [6.258, 6.454, 10.99], [3.749, 8.804, 8.582], [10.024, 2.492, 7.567], [2.183, 3.877, 6.014], [3.459, 1.722, 9.507], [4.959, 3.397, 7.96], [8.07, 1.336, 13.973], [9.724, 3.342, 11.637], [3.728, 3.622, 5.585], [8.817, 10.15, 6.281], [9.662, 0.844, 5.55], [1.021, 2.878, 5.419], [1.15, 9.013, 8.58], [6.055, 2.914, 12.939], [6.546, 6.379, 9.394], [2.187, 6.271, 8.072], [0.678, 4.001, 11.963], [4.884, 2.668, 11.873], [5.723, 0.973, 8.36], [9.305, 8.676, 10.137], [2.775, 9.934, 10.603], [6.803, 7.678, 8.432], [1.872, 5.429, 5.606], [10.202, 9.527, 9.064], [5.679, 7.827, 7.263], [3.53, 3.548, 12.093], [5.149, 3.364, 6.333], [10.038, 2.383, 5.939], [9.385, 9.998, 7.782], [8.171, 4.303, 7.761], [5.798, 0.552, 6.778], [5.585, 2.841, 10.406], [9.48, 3.697, 8.509], [8.848, 3.365, 5.399], [9.733, 1.78, 11.979], [4.233, 8.568, 7.068], [7.805, 8.898, 10.789], [9.217, 3.391, 10.081], [7.244, 10.468, 6.398], [8.555, 5.945, 5.629], [9.135, 7.288, 6.348], [7.084, 4.612, 14.584], [4.945, 2.225, 9.053], [8.223, 7.359, 7.707], [0.26, 7.228, 6.526], [1.817, 6.752, 6.561], [8.934, 8.699, 5.546], [0.295, 0.717, 11.45], [0.956, 1.338, 24.165], [5.049, 4.6, 20.338], [3.55, 3.088, 23.08], [9.875, 8.293, 20.23], [8.798, 6.588, 23.057], [4.174, 4.373, 18.569], [2.434, 4.836, 22.784], [9.47, 6.482, 20.979], [7.679, 4.839, 22.772], [8.561, 4.132, 15.883], [4.921, 3.092, 24.553], [7.363, 10.082, 24.59], [6.215, 1.336, 24.176], [9.064, 10.13, 20.889], [3.551, 6.59, 23.077], [2.314, 3.178, 19.003], [8.796, 10.088, 23.056], [2.107, 3.085, 24.601], [8.993, 3.12, 20.883], [3.705, 3.158, 20.952], [5.887, 0.049, 14.334], [6.216, 4.838, 24.173], [10.165, 3.087, 24.532], [0.96, 4.835, 24.167], [7.898, 9.529, 17.757], [6.415, 7.858, 14.834], [9.967, 7.494, 18.342], [4.96, 1.344, 22.595], [4.961, 8.338, 22.593], [7.364, 6.588, 24.588], [2.106, 6.588, 24.594], [3.582, 1.612, 18.855], [7.68, 8.337, 22.769], [10.207, 1.341, 22.575], [0.732, 1.734, 18.549], [6.135, 2.841, 20.063], [10.208, 8.342, 22.577], [1.604, 3.814, 17.173], [1.032, 2.94, 20.655], [6.217, 8.335, 24.172], [7.87, 3.479, 19.135], [7.364, 3.089, 24.59], [0.959, 8.339, 24.164], [5.025, 6.693, 20.042], [3.549, 10.091, 23.076], [4.92, 10.091, 24.548], [3.557, 10.101, 20.935], [2.105, 10.088, 24.597], [0.798, 1.515, 16.566], [7.021, 5.214, 19.874], [4.713, 1.308, 20.385], [1.529, 5.199, 19.416], [10.166, 6.589, 24.531], [4.92, 6.589, 24.553], [9.555, 4.531, 18.694], [2.073, 9.009, 16.497], [1.199, 8.735, 14.582], [0.69, 5.687, 17.579], [1.573, 7.752, 20.313], [10.454, 4.718, 20.539], [8.797, 3.089, 23.057], [10.178, 1.34, 20.311], [2.432, 1.34, 22.782], [10.208, 4.836, 22.579], [0.857, 10.114, 20.069], [2.435, 8.342, 22.784], [4.958, 4.842, 22.594], [0.511, 0.888, 14.474], [10.164, 10.094, 24.53], [7.679, 1.337, 22.778], [7.163, 3.872, 17.262], [4.652, 0.831, 15.813], [0.051, 9.857, 14.115], [6.612, 6.876, 19.33], [9.568, 5.799, 16.176], [1.722, 1.484, 11.568], [1.796, 7.068, 16.807], [7.666, 7.965, 19.96], [6.191, 0.027, 19.746], [8.815, 9.368, 14.584], [2.852, 9.203, 18.396], [8.481, 1.511, 18.868], [0.154, 9.865, 12.358], [4.369, 6.272, 15.393], [0.349, 10.049, 16.76], [2.311, 9.216, 19.975], [4.068, 9.054, 15.76], [4.616, 2.717, 15.585], [4.77, 7.764, 14.755], [7.17, 0.354, 18.407], [7.484, 10.405, 13.701], [3.888, 7.943, 13.157], [2.675, 0.688, 16.176], [5.087, 4.521, 16.524], [6.085, 0.944, 17.235], [9.712, 2.627, 16.022], [6.769, 6.835, 17.627], [8.571, 7.841, 16.586]]}, "structure_after_r2SCAN": {"cell_angstrom": [10.5, 10.5, 30.0], "elements": "O O O O O Si Si O O O O O O O Si O O Si O O O Si Si Si Si O O Si O O O Si O Si O O O O O O O Si O O O Si O Si O O Si Si O O Si O Si O O Si Si O O O Si O Si O O Si O Si Hf Hf Hf Hf Hf O O O O Hf O O Hf O Hf Hf Hf O O O O Hf O Hf O O O O O O O O O O O O O O O Hf Hf O Hf O Hf O O O Hf O Hf O O O O Hf O Hf O Hf Hf Hf O O O O O O O O O Hf V V O O O O O O O O O O O V O O V V V O O Y O O O Y", "tags": "11101111001111100001111010001011000001101101100001000001001011000110000121212121212221212211122211122221221121121221221211112211111121221221221111111111111111111111111111", "positions_angstrom": [[4.236, 1.093, 11.895], [2.412, 7.527, 10.615], [2.294, 4.562, 10.094], [6.349, 4.383, 5.881], [6.871, 8.964, 9.428], [3.384, 7.019, 11.828], [2.205, 4.423, 11.699], [4.698, 6.509, 11.045], [3.03, 7.819, 6.233], [0.044, 4.913, 8.611], [-0.034, 0.387, 9.902], [8.676, 3.899, 12.845], [7.71, 10.064, 11.841], [6.681, 5.03, 11.652], [3.001, 0.93, 10.844], [4.617, 9.996, 6.402], [5.6, 1.878, 5.887], [1.66, 4.864, 8.668], [2.139, 3.711, 7.635], [2.492, 5.819, 12.458], [7.265, 7.523, 11.527], [7.02, 4.115, 12.9], [2.468, 8.736, 9.542], [7.954, 4.515, 6.145], [6.286, 6.384, 10.894], [3.749, 8.804, 8.582], [10.024, 2.492, 7.567], [2.183, 3.877, 6.014], [3.409, 1.674, 9.449], [4.959, 3.397, 7.96], [8.078, 1.348, 14.012], [9.716, 3.342, 11.657], [3.728, 3.622, 5.585], [8.817, 10.15, 6.281], [9.662, 0.844, 5.55], [1.021, 2.878, 5.419], [1.15, 9.013, 8.58], [6.051, 2.828, 12.84], [6.537, 6.344, 9.308], [2.187, 6.271, 8.072], [0.651, 4.023, 12.012], [4.816, 2.608, 11.844], [5.723, 0.973, 8.36], [9.313, 8.612, 10.094], [2.689, 9.907, 10.604], [6.803, 7.678, 8.432], [1.872, 5.429, 5.606], [10.202, 9.527, 9.064], [5.679, 7.827, 7.263], [3.499, 3.526, 12.124], [5.149, 3.364, 6.333], [10.038, 2.383, 5.939], [9.385, 9.998, 7.782], [8.171, 4.303, 7.761], [5.798, 0.552, 6.778], [5.505, 2.808, 10.385], [9.48, 3.697, 8.509], [8.848, 3.365, 5.399], [9.681, 1.788, 11.969], [4.233, 8.568, 7.068], [7.83, 8.856, 10.769], [9.195, 3.454, 10.11], [7.244, 10.468, 6.398], [8.555, 5.945, 5.629], [9.135, 7.288, 6.348], [6.893, 4.636, 14.417], [4.896, 2.201, 9.028], [8.223, 7.359, 7.707], [0.26, 7.228, 6.526], [1.817, 6.752, 6.561], [8.934, 8.699, 5.546], [0.226, 0.69, 11.462], [1.15, 1.039, 23.768], [5.267, 4.272, 19.998], [3.744, 2.79, 22.683], [10.027, 7.986, 19.858], [8.993, 6.289, 22.66], [4.357, 4.121, 18.245], [2.628, 4.538, 22.388], [9.642, 6.178, 20.584], [7.873, 4.54, 22.375], [8.658, 3.837, 15.292], [5.115, 2.794, 24.157], [7.557, 9.784, 24.193], [6.409, 1.038, 23.779], [9.23, 9.842, 20.474], [3.745, 6.291, 22.68], [2.559, 2.897, 18.646], [8.991, 9.789, 22.659], [2.302, 2.787, 24.204], [9.192, 2.841, 20.478], [3.899, 2.828, 20.55], [6.009, -0.189, 14.243], [6.41, 4.539, 23.777], [10.36, 2.789, 24.135], [1.154, 4.537, 23.77], [8.2, 9.15, 17.512], [6.648, 7.626, 14.655], [10.148, 7.142, 17.956], [5.154, 1.046, 22.198], [5.155, 8.04, 22.196], [7.558, 6.29, 24.191], [2.3, 6.29, 24.197], [3.891, 1.345, 18.403], [7.874, 8.039, 22.372], [10.402, 1.043, 22.178], [0.991, 1.359, 18.191], [6.352, 2.539, 19.672], [10.402, 8.043, 22.18], [1.868, 3.373, 16.736], [1.247, 2.665, 20.259], [6.411, 8.037, 23.775], [8.077, 3.185, 18.684], [7.558, 2.79, 24.193], [1.154, 8.04, 23.768], [5.184, 6.371, 19.783], [3.743, 9.792, 22.68], [5.114, 9.792, 24.152], [3.743, 9.806, 20.536], [2.299, 9.79, 24.201], [1.079, 1.58, 16.212], [7.202, 4.915, 19.433], [4.949, 0.99, 19.984], [1.681, 4.904, 18.919], [10.361, 6.29, 24.134], [5.114, 6.291, 24.156], [9.729, 4.277, 18.342], [2.207, 8.812, 16.124], [1.599, 8.792, 14.134], [0.698, 5.583, 17.21], [1.692, 7.395, 19.965], [10.654, 4.423, 20.14], [8.991, 2.79, 22.66], [10.39, 1.047, 19.929], [2.626, 1.042, 22.385], [10.402, 4.538, 22.182], [1.041, 9.787, 19.759], [2.629, 8.043, 22.387], [5.152, 4.544, 22.197], [0.897, 0.952, 14.18], [10.358, 9.795, 24.134], [7.873, 1.039, 22.382], [7.4, 3.627, 16.822], [4.816, 0.628, 15.748], [0.292, 9.892, 14.2], [6.731, 6.584, 19.008], [9.592, 5.506, 15.77], [1.646, 1.504, 11.488], [1.846, 6.847, 16.319], [7.82, 7.642, 19.633], [6.426, -0.312, 19.453], [8.894, 9.304, 14.453], [2.928, 8.866, 18.065], [8.741, 1.219, 18.501], [0.03, 9.885, 12.373], [4.506, 6.119, 15.098], [0.424, 9.836, 16.082], [2.472, 8.859, 19.663], [4.281, 8.792, 15.657], [4.788, 2.481, 15.399], [4.968, 7.614, 14.567], [7.477, -0.007, 18.156], [7.631, 10.357, 13.652], [4.053, 7.906, 13.019], [2.845, 0.412, 15.958], [5.287, 4.349, 16.204], [6.428, 0.641, 17.001], [9.841, 2.423, 15.796], [6.768, 6.56, 17.294], [8.458, 7.551, 16.06]]}, "run_times": ["melt and quench of 2 cells with the learned potential PET-MAD, 64 runs (170 atoms): 2,615 to 6,395 s each on 4 vCPUs (AMD EPYC, Intel Xeon).", "r²SCAN relaxation, 128 runs (170 atoms): 99 to 728 s each on 16 vCPUs (AMD EPYC, Intel Xeon).", "HSE06 single point, 4 runs (170 atoms): 606 to 1,028 s each on 16 vCPUs (AMD EPYC, Intel Xeon)."]}